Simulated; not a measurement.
{"subject": "Diffusion of one Al adatom at a B step (with a triangular microfacet), with Ni in every second site of its edge, of Al(111)", "series": ["Al adatoms at a B step (with a triangular microfacet) of Al(111), with a solute in its edge, in which the solute changes"], "substrate": "The cell has Al₉₄Ni₂ and one adatom, in 11.28 × 13.23 Å at 90°, and is 25.3 Å high. It was cut from the fcc crystal (a = 3.990 Å in r²SCAN+rVV10), with close-packed rows along x, and its lowest 48 atoms are held. The slab is the vicinal (3 3 2) face, whose straight steps have no kinks and lie only five or six rows apart. The added element's arrangement is a chosen model, and wasn't compared with others, such as mixed, clustered or misfitted ones. The clean slab was relaxed in each semilocal method, also from one random shake, after which it distorted by up to 0.46 Å in PBEsol (which lowers the cell by 0.03 eV). Each method keeps its own lowest structure, and the others' began from r²SCAN+rVV10's. No other reconstruction was tried, whatever the real face does.", "method": {"r²SCAN+rVV10": "Plane-wave PAW in the DFT code, with a cutoff of 510 eV (the middle of a smooth one), 3 × 3 k-points centred on Γ, Gaussian smearing of 0.15 eV extrapolated to zero, and a dipole correction. Sites and saddles were run without spin, unless a test of each found a lower magnetic state. Each site and saddle is converged to 0.03 eV/Å on DFT's own forces, and each saddle's DFT curvature along its path is negative or nearly zero, unless a doubt says otherwise. Forces had an SCF tolerance of 1e-6 eV an atom, which is looser than the default. Each energy had the default, and the program's search for lower electronic states.", "PBEsol": "Converged in the same way at its own lattice constant (+0.6%), with a cutoff of 420 eV. r²SCAN+rVV10's points didn't give its barriers, so it had a search of its own, from those paths.", "RPBE": "Converged in the same way at its own lattice constant (+1.9%), with a cutoff of 420 eV. Its points began at r²SCAN+rVV10's, and it had no search of its own for other sites or paths.", "search": "The learned potential PET-OMat-S v1.0.0 and then PET-OMAD-S v1.0.0, corrected to this case's 88 r²SCAN+rVV10 points, proposed the structures. From 23 unlike places it found 10 sites and traced 17 paths between sites, and 6 exchanges with one surface atom, of which DFT followed the lowest if it came within about 0.6 eV of the hops. Every energy here is DFT's, but which sites a saddle joins, and the stability of each point in other directions, rest on that corrected potential.", "left_out": "The energies have no zero-point or thermal part, and no spin–orbit coupling. The cell is neutral, and the surface has no defects but those named."}, "known_errors": ["Against 5 measured barriers along steps, r²SCAN+rVV10's median error is 35% (0.27 eV), and against 10 measured Ehrlich–Schwoebel barriers it is 0.15 eV (120% of their mean size), with 0.68 eV the worst. PBEsol's are 39% and 136%, and RPBE's 30% and 98%. Always guessing the median measured value would err by 18% and 0.05 eV (44%), so both miss our marks. It was noticed afterwards that one measured descent probably counts from a trap at the step's brink. Counted so, r²SCAN+rVV10's median error falls to 0.10 eV (85%), which still misses. Real steps have kinks, at which descent can be easier. On flat faces, mostly of metals, r²SCAN+rVV10's barriers have a median error of 26% against 87 measurements, which misses our mark of 20%.", "Against 26 measured adsorption energies of metal atoms, nearly all on metals, r²SCAN+rVV10's median error is 26% (0.53 eV; always guessing the measured median gives 15%), and it binds too strongly in 21. That misses our mark of 10%.", "A harder search from other starts, begun on another potential, was made for 7 random cases of this sort (1 slower one had not ended, and may do worse). It changed none of 27 barriers by over 0.03 eV, and 1 more had a value in only one of the searches. Rearranged structures are only met by chance, and it met one over 0.1 eV below the usual search's lowest in none of those cases.", "In 4 random cases at steps, one more layer with a finer k-mesh and more vacuum changed barriers by a mean of 0.02 eV (4% of their mean size) and at most 0.05 eV, and adsorption energies by a mean of 0.01 eV (1% or less of their mean size) and at most 0.01 eV. It changed one case's Ehrlich–Schwoebel barriers by more, from +0.09 to -0.06 eV by a hop, and from -0.07 to -0.16 by exchange. Wider terraces weren't tried. "], "meanings": "An adsorption energy is from the clean slab and the free atom, and is negative where the atom binds. The terrace's hop runs along the step, between the first and second rows behind the edge's own. A barrier for descending counts from the lowest site at the brink, or from the terrace's if the brink has none. An Ehrlich–Schwoebel barrier is the descent's saddle less that of the terrace's hop. In an exchange the adatom takes the place of an atom of the edge, and pushes it out to the step's foot. Exchange on the terrace and along the foot isn't covered, though on some (100) faces it is the terrace's easier move.", "doubts": ["Some of these results are doubtful; see the notes after them."], "energies_eV": {"barrier for hopping along the step's foot": {"r²SCAN+rVV10": 0.673, "PBEsol": 0.766, "RPBE": 0.57}, "adsorption energy at the step's foot": {"r²SCAN+rVV10": -3.701, "PBEsol": -3.833, "RPBE": -3.117}, "adsorption energy in the rearranged structure": {"r²SCAN+rVV10": -3.772}}, "not_found": ["r²SCAN+rVV10 has no barrier for hopping on the terrace, as its search found no stable site or no path for that.", "PBEsol has no barrier for hopping on the terrace, as its search found no stable site or no path for that.", "The barrier for descending by a hop isn't given, as the searches disagree on the route. r²SCAN+rVV10's has its top at 0.19 eV, and at 0.28 in PBEsol, whose own search found another at 0.04. Which of them is right wasn't settled.", "The barrier for descending by exchange isn't given, as the searches disagree on the route. r²SCAN+rVV10's has its top at 0.19 eV, and at 0.28 in PBEsol, whose own search found another at 0.03. Which of them is right wasn't settled."], "agreement_between_methods": ["The barrier for hopping along the step's foot spans 0.196 eV among these 3 methods, or 29% of their mean size.", "The adsorption energy at the step's foot spans 0.716 eV among these 3 methods, or 20% of their mean size.", "They agree on the sign of each energy that more than one of them gives."], "rates_per_second": {"about": "At 25, 100, 250 and 400 °C, for crossing one copy of that saddle from the site that its barrier counts from, by transition-state theory with no tunnelling or recrossing. Every method takes r²SCAN+rVV10's prefactors, which treat the adatom alone, on a held slab, as a quantum harmonic oscillator. The prefactors haven't been checked against measurements, and an error of 0.1 eV in a barrier changes a rate 49-fold at 25 °C and 5.6-fold at 400 °C.", "hopping along the step's foot": {"prefactor": "4.5e12, 4.5e12, 4.5e12, 4.4e12 (from vibrations of 3.8, 6.6 and 7.7 THz at the site, and 5.4 and 8.1 THz across the saddle)", "r²SCAN+rVV10": "1.9e1, 3.6e3, 1.5e6, 4.1e7", "PBEsol": "5.1e-1, 2.0e2, 1.9e5, 8.2e6", "RPBE": "1.0e3, 9.0e4, 1.4e7, 2.4e8", "fastest_over_slowest": "2.1e3, 4.4e2, 77, 29"}}, "sites_and_saddles_in_r²SCAN+rVV10": {"site at the brink": {"nearest_neighbours_A": "1 Al at 2.59, 1 Al at 2.60, 1 Al at 2.83, 1 Al at 2.89", "distance_beyond_the_edge's_row_A": -4.82, "height_over_the_edge's_row_A": 1.96, "most_displaced_atom_of_the_slab": "Ni, by 0.83 Å", "adatom's_Hirshfeld_moment_muB": 0.0, "change_in_the_work_function_eV": 0.06, "atoms_around_the_adatom_A": "Al 0.00 0.00 0.00; Al 1.63 0.50 -1.95; Al -1.64 0.41 -1.97; Al -0.15 2.56 -1.19; Al 0.00 -1.87 -2.20; Al 2.85 -2.00 -2.36; Al -2.89 -1.99 -2.39"}, "saddle of the descent by a hop, whose barrier isn't given": {"nearest_neighbours_A": "1 Al at 2.57, 1 Al at 2.59, 1 Al at 2.85, 1 Ni at 2.97", "distance_beyond_the_edge's_row_A": -2.39, "height_over_the_edge's_row_A": 1.86, "most_displaced_atom_of_the_slab": "Al, by 0.61 Å", "adatom's_Hirshfeld_moment_muB": 0.0, "change_in_the_work_function_eV": 0.05, "adatom's_rough_share_of_the_motion_along_the_path": 0.73, "atoms_around_the_adatom_A": "Al 0.00 0.00 0.00; Al -1.56 0.84 -1.86; Al 1.68 0.31 -1.94; Al 0.04 -1.92 -2.11; Ni 0.45 2.33 -1.79; Al -2.76 -1.90 -2.20"}, "site at the step's foot": {"nearest_neighbours_A": "1 Ni at 2.40, 1 Al at 2.63, 1 Al at 2.67", "distance_beyond_the_edge's_row_A": 2.13, "height_over_the_edge's_row_A": -0.21, "most_displaced_atom_of_the_slab": "Ni, by 0.49 Å", "adatom's_Hirshfeld_moment_muB": 0.0, "change_in_the_work_function_eV": -0.03, "atoms_around_the_adatom_A": "Al 0.00 0.00 0.00; Ni 0.52 -2.25 -0.66; Al -0.50 -0.89 -2.43; Al 1.07 1.68 -1.77; Al -1.95 -2.07 -0.21; Al -1.76 1.54 -1.66; Al 2.33 -0.88 -1.72; Al -3.30 -0.80 -2.16"}, "saddle along the step's foot": {"nearest_neighbours_A": "2 Al at 2.55, 1 Al at 2.87, 1 Al at 2.92", "distance_beyond_the_edge's_row_A": 2.43, "height_over_the_edge's_row_A": -0.03, "most_displaced_atom_of_the_slab": "Ni, by 0.38 Å", "adatom's_Hirshfeld_moment_muB": 0.0, "change_in_the_work_function_eV": -0.02, "adatom's_rough_share_of_the_motion_along_the_path": 0.84, "atoms_around_the_adatom_A": "Al 0.00 0.00 0.00; Al -0.07 1.45 -2.10; Al 0.28 -2.52 -0.29; Al -1.53 -1.19 -2.11; Al 1.41 -1.09 -2.31; Al 2.76 1.39 -2.03; Al -2.88 1.37 -2.03; Ni 2.85 -2.65 -0.84"}, "rearranged structure": {"nearest_neighbours_A": "3 Al at 2.76, 2 Al at 2.77, 2 Al at 2.80, 2 Al at 2.84", "distance_beyond_the_edge's_row_A": -2.41, "height_over_the_edge's_row_A": -0.03, "most_displaced_atom_of_the_slab": "Al, by 2.65 Å, with its neighbours 1 Ni at 2.45, 1 Al at 2.76, 2 Al at 2.77, 1 Al at 2.78, 1 Al at 2.80, 1 Al at 2.82 Å", "adatom's_Hirshfeld_moment_muB": 0.0, "change_in_the_work_function_eV": -0.09, "atoms_around_the_adatom_A": "Al 0.00 0.00 0.00; Al 1.41 -2.35 -0.37; Al 0.00 -1.10 -2.54; Al -1.41 -2.35 -0.37; Al -1.38 2.36 0.46; Al 1.38 2.36 0.46; Al 2.80 0.00 0.06; Al -2.80 0.00 0.06; Al 1.41 1.30 -2.10; Al -1.41 1.30 -2.10; Al 2.81 -1.10 -2.52; Al -2.81 -1.10 -2.52; Al 0.00 3.73 -1.58"}}, "clean_surface": {"work_function_eV": {"r²SCAN+rVV10": 4.24, "PBEsol": 4.21, "RPBE": 4.07}}, "free_atom": {"moment_muB": {"r²SCAN+rVV10": 1.0, "PBEsol": 1.0, "RPBE": 1.0}}, "notes_on_the_results": {"doubts": ["PBEsol converged on a lower saddle than the one given, which the search's last paths don't include, so it may have missed a lower route.", "The search met a structure in which the atom has gone beneath the surface, or displaced or reacted with its atoms, and which is 0.07 eV lower in r²SCAN+rVV10. So any barriers are those of a metastable adatom, and the barrier to that structure, which wasn't calculated, may be lower.", "At the site at the brink an atom far from the adatom has moved by 0.5 Å, so its energy probably depends on the cell's size.", "The clean slab takes another structure in PBEsol than in r²SCAN+rVV10, so their values are for unlike surfaces."]}, "run_times": ["r²SCAN+rVV10 relaxation of a bulk metal in the DFT code (1 atoms): 7 s on 8 vCPUs (AMD EPYC).", "r²SCAN+rVV10 relaxation of a clean slab (96 atoms): 370 s on 16 vCPUs (AMD EPYC).", "search for sites and paths on the learned potential PET-OMat-S v1.0.0 (97 atoms): 583 s on 8 vCPUs (AMD EPYC).", "r²SCAN+rVV10 single points that steer the search in the DFT code, 14 runs (97 atoms): 54 to 271 s each on 16 vCPUs (AMD EPYC, AMD EPYC 9755, Intel Xeon).", "search for sites and paths on the learned potential PET-OMAD-S v1.0.0, corrected to the DFT points so far, 4 runs (97 atoms): 572 to 1,412 s each on 8 vCPUs (AMD EPYC).", "search for sites and paths on the learned potential PET-OMAD-S v1.0.0, corrected to the DFT points so far, 7 runs (97 atoms): 364 to 2,124 s each on 16 vCPUs (AMD EPYC, Intel Xeon).", "r²SCAN+rVV10 points that settle a minimum, and its search for lower states, in the DFT code, 5 runs (97 atoms): 269 to 1,146 s each on 16 vCPUs (AMD EPYC, Intel Xeon).", "r²SCAN+rVV10 points that settle a saddle, and its search for lower states, in the DFT code, 7 runs (97 atoms): 167 to 1,043 s each on 16 vCPUs (AMD EPYC, Intel Xeon).", "r²SCAN+rVV10 single point of a clean slab, with the search for lower states, in the DFT code (96 atoms): 654 s on 16 vCPUs (AMD EPYC 9755).", "r²SCAN+rVV10 states of a free atom in the DFT code (1 atoms): 249 s on 8 vCPUs (AMD EPYC).", "r²SCAN+rVV10 single points for the adatom's vibrations in the DFT code, 4 runs (97 atoms): 129 to 325 s each on 16 vCPUs (AMD EPYC, Intel Xeon).", "PBEsol relaxation of a bulk metal in the DFT code (1 atoms): 5 s on 8 vCPUs (AMD EPYC).", "PBEsol relaxation of a clean slab, 2 runs (96 atoms): 25 to 348 s each on 16 vCPUs (AMD EPYC, Intel Xeon).", "PBEsol single point of a clean slab, with the search for lower states, in the DFT code (96 atoms): 221 s on 16 vCPUs (Intel Xeon 6975P-C).", "PBEsol states of a free atom in the DFT code (1 atoms): 65 s on 8 vCPUs (AMD EPYC).", "PBEsol points that settle a minimum, and its search for lower states, in the DFT code, 7 runs (97 atoms): 88 to 333 s each on 16 vCPUs (AMD EPYC, Intel Xeon).", "PBEsol points that settle a saddle, and its search for lower states, in the DFT code, 9 runs (97 atoms): 130 to 383 s each on 16 vCPUs (AMD EPYC, Intel Xeon).", "PBEsol single points that steer the search in the DFT code, 9 runs (97 atoms): 21 to 203 s each on 16 vCPUs (AMD EPYC, Intel Xeon).", "RPBE relaxation of a bulk metal in the DFT code (1 atoms): 6 s on 8 vCPUs (AMD EPYC).", "RPBE relaxation of a clean slab, 2 runs (96 atoms): 71 to 182 s each on 16 vCPUs (AMD EPYC, Intel Xeon).", "RPBE single point of a clean slab, with the search for lower states, in the DFT code (96 atoms): 442 s on 16 vCPUs (Intel Xeon Platinum 8124M).", "RPBE states of a free atom in the DFT code (1 atoms): 41 s on 8 vCPUs (AMD EPYC).", "RPBE points that settle a minimum, and its search for lower states, in the DFT code, 2 runs (97 atoms): 115 to 371 s each on 16 vCPUs (AMD EPYC, Intel Xeon).", "RPBE points that settle a saddle, and its search for lower states, in the DFT code, 4 runs (97 atoms): 147 to 303 s each on 16 vCPUs (AMD EPYC, Intel Xeon)."]}